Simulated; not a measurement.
{"formula": "C17H15BrO", "space_group": "P2_1", "property": "electric field gradients and quadrupole couplings", "method": {"name": "r²SCAN+rVV10", "program": "dft", "known_error": "In our tests on 74 crystals, 83 quadrupole couplings of various elements lay typically 10% from the measured ones, and within 25% four times in five, though small ones can be far off."}, "notes": ["The gradients are for atoms at rest. Vzz is the tensor's principal value of largest size. A coupling is the size of eQVzz/h, for the isotope's tabulated quadrupole moment Q (Stone, IAEA, INDC(NDS)-0833, 2021). A site's number counts its element's sites in the structure's order.", "Our tests had no ²H. Where water or a CH₃, NH₃ or NH₄ group turns, a measured coupling is an average, and can be far smaller.", "The remaining notes are on the crystal's structure and ground state.", "In a crystal of molecules, the gap in r²SCAN+rVV10 was typically 35 to 45% narrower than by G₀W₀ in our tests."], "caution": "Some of these results are doubtful; see the notes after them.", "structure": {"cell": {"a": 9.942, "b": 4.87, "c": 14.456, "beta": 102.69}, "sites": [["C", "2a", -0.0058, -0.0181, 0.2974], ["C", "2a", 0.0483, 0.8875, 0.1368], ["C", "2a", 0.0785, 0.0218, 0.2241], ["C", "2a", 0.0933, 0.739, 0.6941], ["C", "2a", 0.1252, 0.9351, 0.0686], ["C", "2a", 0.1553, 0.741, 0.6061], ["C", "2a", 0.1889, 0.2057, 0.242], ["C", "2a", 0.2083, 0.7648, 0.7805], ["C", "2a", 0.2326, 0.1228, 0.0885], ["C", "2a", 0.2661, 0.2585, 0.1749], ["C", "2a", 0.2686, 0.5337, 0.6126], ["C", "2a", 0.2908, 0.3898, 0.5345], ["C", "2a", 0.3315, 0.6495, 0.7828], ["C", "2a", 0.359, 0.5, 0.7016], ["C", "2a", 0.4012, 0.208, 0.5436], ["C", "2a", 0.4705, 0.3204, 0.7095], ["C", "2a", 0.491, 0.1739, 0.6312], ["H", "2a", 0.037, 0.2434, 0.8788], ["H", "2a", 0.0089, 0.8821, 0.5039], ["H", "2a", 0.0244, 0.9163, 0.6882], ["H", "2a", 0.0629, 0.9415, 0.3663], ["H", "2a", 0.075, 0.3067, 0.7208], ["H", "2a", 0.1011, 0.8268, 0.0014], ["H", "2a", 0.1881, 0.8626, 0.8434], ["H", "2a", 0.2025, 0.945, 0.6043], ["H", "2a", 0.2148, 0.3111, 0.3097], ["H", "2a", 0.2207, 0.4204, 0.4665], ["H", "2a", 0.3517, 0.401, 0.1896], ["H", "2a", 0.4117, 0.6556, 0.8473], ["H", "2a", 0.4175, 0.0939, 0.4825], ["H", "2a", 0.4232, 0.5323, 0.3619], ["H", "2a", 0.4595, 0.7968, 0.2219], ["O", "2a", 0.0545, 0.7037, 0.5207], ["Br", "2a", 0.3378, 0.2013, -0.0035]], "relaxed_in": "r²SCAN+rVV10", "starting_structure": "a measured one from the Crystallography Open Database"}, "values": {"sites": {"C1": {"Vzz_1e21_V_per_m2": -0.85, "asymmetry": 0.61}, "C2": {"Vzz_1e21_V_per_m2": 2.73, "asymmetry": 0.11}, "C3": {"Vzz_1e21_V_per_m2": 2.88, "asymmetry": 0.25}, "C4": {"Vzz_1e21_V_per_m2": 0.56, "asymmetry": 0.75}, "C5": {"Vzz_1e21_V_per_m2": 2.52, "asymmetry": 0.21}, "C6": {"Vzz_1e21_V_per_m2": 3.62, "asymmetry": 0.19}, "C7": {"Vzz_1e21_V_per_m2": 2.59, "asymmetry": 0.25}, "C8": {"Vzz_1e21_V_per_m2": 2.75, "asymmetry": 0.52}, "C9": {"Vzz_1e21_V_per_m2": -3.42, "asymmetry": 0.74}, "C10": {"Vzz_1e21_V_per_m2": 2.54, "asymmetry": 0.23}, "C11": {"Vzz_1e21_V_per_m2": 2.72, "asymmetry": 0.3}, "C12": {"Vzz_1e21_V_per_m2": 2.7, "asymmetry": 0.13}, "C13": {"Vzz_1e21_V_per_m2": 2.67, "asymmetry": 0.55}, "C14": {"Vzz_1e21_V_per_m2": 2.71, "asymmetry": 0.22}, "C15": {"Vzz_1e21_V_per_m2": 2.94, "asymmetry": 0.07}, "C16": {"Vzz_1e21_V_per_m2": 2.8, "asymmetry": 0.21}, "C17": {"Vzz_1e21_V_per_m2": 2.78, "asymmetry": 0.19}, "H1": {"Vzz_1e21_V_per_m2": 2.87, "asymmetry": 0.07, "isotope": "2H", "quadrupole_coupling_size_MHz": 0.198, "highest_NQR_line_MHz": 0.152}, "H2": {"Vzz_1e21_V_per_m2": 3.12, "asymmetry": 0.19, "isotope": "2H", "quadrupole_coupling_size_MHz": 0.216, "highest_NQR_line_MHz": 0.172}, "H3": {"Vzz_1e21_V_per_m2": 2.69, "asymmetry": 0.02, "isotope": "2H", "quadrupole_coupling_size_MHz": 0.186, "highest_NQR_line_MHz": 0.14}, "H4": {"Vzz_1e21_V_per_m2": 2.69, "asymmetry": 0.02, "isotope": "2H", "quadrupole_coupling_size_MHz": 0.186, "highest_NQR_line_MHz": 0.141}, "H5": {"Vzz_1e21_V_per_m2": 2.75, "asymmetry": 0.02, "isotope": "2H", "quadrupole_coupling_size_MHz": 0.19, "highest_NQR_line_MHz": 0.143}, "H6": {"Vzz_1e21_V_per_m2": 2.86, "asymmetry": 0.07, "isotope": "2H", "quadrupole_coupling_size_MHz": 0.198, "highest_NQR_line_MHz": 0.152}, "H7": {"Vzz_1e21_V_per_m2": 2.91, "asymmetry": 0.06, "isotope": "2H", "quadrupole_coupling_size_MHz": 0.201, "highest_NQR_line_MHz": 0.154}, "H8": {"Vzz_1e21_V_per_m2": 2.51, "asymmetry": 0.06, "isotope": "2H", "quadrupole_coupling_size_MHz": 0.173, "highest_NQR_line_MHz": 0.132}, "H9": {"Vzz_1e21_V_per_m2": 2.89, "asymmetry": 0.07, "isotope": "2H", "quadrupole_coupling_size_MHz": 0.2, "highest_NQR_line_MHz": 0.154}, "H10": {"Vzz_1e21_V_per_m2": 2.92, "asymmetry": 0.06, "isotope": "2H", "quadrupole_coupling_size_MHz": 0.202, "highest_NQR_line_MHz": 0.154}, "H11": {"Vzz_1e21_V_per_m2": 2.91, "asymmetry": 0.07, "isotope": "2H", "quadrupole_coupling_size_MHz": 0.201, "highest_NQR_line_MHz": 0.155}, "H12": {"Vzz_1e21_V_per_m2": 2.82, "asymmetry": 0.06, "isotope": "2H", "quadrupole_coupling_size_MHz": 0.195, "highest_NQR_line_MHz": 0.149}, "H13": {"Vzz_1e21_V_per_m2": 2.85, "asymmetry": 0.06, "isotope": "2H", "quadrupole_coupling_size_MHz": 0.197, "highest_NQR_line_MHz": 0.151}, "H14": {"Vzz_1e21_V_per_m2": 2.94, "asymmetry": 0.07, "isotope": "2H", "quadrupole_coupling_size_MHz": 0.203, "highest_NQR_line_MHz": 0.156}, "H15": {"Vzz_1e21_V_per_m2": 2.87, "asymmetry": 0.08, "isotope": "2H", "quadrupole_coupling_size_MHz": 0.199, "highest_NQR_line_MHz": 0.153}, "O": {"Vzz_1e21_V_per_m2": -16.1, "asymmetry": 0.89, "isotope": "17O", "quadrupole_coupling_size_MHz": 9.94, "highest_NQR_line_MHz": 2.68}, "Br": {"Vzz_1e21_V_per_m2": 73.6, "asymmetry": 0.08, "Vzz_axis": "towards a neighbouring C", "isotope": "79Br", "quadrupole_coupling_size_MHz": 549, "highest_NQR_line_MHz": 275}}}, "ground_state": {"method": "r²SCAN+rVV10", "program": "dft", "energy_above_hull_meV_per_atom": 177, "magnetic_order": "none"}, "notes_on_the_results": {"notes": ["Among the atoms of Br, Vzz lies along 2 different directions.", "By Löwdin's projections, Br's p orbital along the axis of Vzz holds 1.21 electrons, and the two across it 1.94 each on average. These counts move charge from anions to cations, so they compare only between sites with like neighbours, and to about 0.03 electron. In our tests such counts followed large changes of a gradient, but not always those of about 10%.", "Where the asymmetry is near 1, Vzz's sign and axis say little.", "The remaining notes are on the crystal's structure and ground state.", "Its volume ends 6% smaller than in the measured structure from which it began. The calculation leaves out thermal and zero-point expansion."]}, "run_times": {"this_property": ["r²SCAN+rVV10 single point with electric field gradients (68 atoms, 60 k-points): 39 s on 16 vCPUs (Intel Xeon).", "r²SCAN+rVV10 single point (68 atoms, 60 k-points): 29 s on 16 vCPUs (AMD EPYC).", "Together these used 18 vCPU-minutes."]}}